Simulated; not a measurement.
{"formula": "CaMn2(P2O7)2", "space_group": "P1", "property": "magnetic ground state among collinear orders", "method": {"name": "r²SCAN+U (U = 1.7 eV on Mn)", "program": "dft", "known_error": "On oxides and halides with a U in our tests, it told rightly whether a magnet has a net moment or is an antiferromagnet in 158 of 184, missed measured ordered moments by 0.3 μB on average, and gave an order to 10 of 11 that really have none. Its competing phases and elements may have used any of our builds. Put on one zero, their energies agreed within 0.13 meV per atom in nine of ten, but about one magnetic run in fifty ended in another state."}, "notes": ["The moments are spins alone, and a site's is that within a sphere whose radius is about 0.4 of its atom's shortest bond.", "A label such as Mn1 counts that element's sites, in the structure's order.", "In our tests on oxides, the gap in r²SCAN with a U missed measured ones by 0.5 eV on average, and was about as often too wide as too narrow."], "caution": "Some of these results are doubtful; see the notes after them.", "structure": {"cell": {"a": 5.027, "b": 6.824, "c": 8.61, "alpha": 101.14, "beta": 103.92, "gamma": 105.01}, "sites": [["Ca", "1a", -0.0138, -0.0088, -0.0262], ["Mn", "1a", 0.3555, 0.6401, 0.8815], ["Mn", "1a", 0.9422, 0.1808, 0.607], ["P", "1a", 0.4122, 0.2599, 0.3917], ["P", "1a", 0.5339, 0.1966, 0.8733], ["P", "1a", 0.7941, 0.6548, 0.6303], ["P", "1a", 0.9198, 0.6081, 0.1222], ["O", "1a", 0.023, 0.5441, 0.6818], ["O", "1a", 0.0591, 0.6481, 0.2993], ["O", "1a", 0.1161, 0.683, 0.0162], ["O", "1a", 0.228, 0.2103, 0.5034], ["O", "1a", 0.2544, 0.2142, 0.2125], ["O", "1a", 0.2792, 0.2831, 0.8303], ["O", "1a", 0.4435, 0.9946, 0.9237], ["O", "1a", 0.5803, 0.5116, 0.4573], ["O", "1a", 0.6495, 0.1546, 0.4177], ["O", "1a", 0.6294, 0.6651, 0.7592], ["O", "1a", 0.6786, 0.7111, 0.076], ["O", "1a", 0.6953, 0.1694, 0.7487], ["O", "1a", 0.7646, 0.3567, 0.0387], ["O", "1a", 0.9321, 0.8744, 0.6257]], "relaxed_in": "r²SCAN+U (U = 1.7 eV on Mn)", "starting_structure": "a calculated one from the Materials Project"}, "values": {"magnetic_order": "antiferromagnetic", "kind_of_order_is_decided_in_this_method": true, "net_moment_μB_per_formula_unit": 0.0, "site_moments_μB": {"Mn1": [3.36, -3.36], "Mn2": [3.28, -3.28], "O14": [0.04, -0.04]}, "list_of_orders": [{"order": "the ground state's order (spins opposed in none of the Mn1–Mn2 pairs at 3.34 Å, none of the Mn1–Mn1 pairs at 5.03 Å, all of the Mn1–Mn2 pairs at 5.34 Å and all at 6.16 Å)", "energy_meV_per_magnetic_atom": -2.5}, {"order": "spins opposed in none of the Mn1–Mn2 pairs at 3.34 Å, none of the Mn1–Mn1 pairs at 5.03 Å, all of the Mn1–Mn2 pairs at 5.34 Å and none at 6.16 Å", "energy_meV_per_magnetic_atom": -2.5}, {"order": "parallel spins", "energy_meV_per_magnetic_atom": 0}, {"order": "spins opposed in all of the Mn1–Mn2 pairs at 3.34 Å, none of the Mn1–Mn1 pairs at 5.03 Å, none of the Mn1–Mn2 pairs at 5.34 Å and all at 6.16 Å", "energy_meV_per_magnetic_atom": 1.2}]}, "ground_state": {"method": "r²SCAN+U", "program": "dft", "energy_above_hull_meV_per_atom": 86}, "notes_on_the_results": {"notes": ["By their coarse meshes of k-points, the list's energies can be several meV off.", "Another structure of this formula, one from the Materials Project in space group P1 too but with its atoms arranged differently, lies 58 meV per atom below the crystal.", "Spins are parallel out to 5.03 Å, and opposed in all of the Mn1–Mn2 pairs at 5.34 Å and in all at 5.38 Å. The spins form alternating (0 1 −2) layers, 3.9 Å apart.", "This is the lowest state found from 16 collinear starts. The list's distances and energies, per Mn, are from rougher runs with fewer k-points, on the structure relaxed from parallel spins. With the full k-points, and relaxed only where that promised a gain, this state lies 2.5 meV per Mn below parallel spins. Relaxing this order promised next to no gain, so its structure is the one to which the parallel start relaxed. The list leaves out further states, from 0.0 up.", "The electrons with a U may settle in several states, and this is the lowest that a search found in this cell."]}}